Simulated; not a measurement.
{"formula": "HgCdTeSe", "space_group": "R3m", "property": "point defect", "of": {"defect": "F on Se's site"}, "method": {"name": "r²SCAN+rVV10 supercell at one k-point, searched from several starting structures in PBEsol, corrected for its size, and set against HSE06's band edges", "program": "VASP 6.6.1, with our DFT code for the band edges and the permittivity, and pydefect 0.10.1 for the correction", "known_error": "Twenty donors' levels were 0.15 eV from measured ones on average, but the seven deeper than 0.1 eV were 0.4 off and the worst 1.4; formation energies were 0.5 eV off for Schottky and Frenkel pairs, nearly all in halides, and a like calculation of neutral oxygen vacancies was 0.8 eV off; those tests had no host whose gap r²SCAN closes."}, "notes": ["Charges from +1 to −1 were calculated, in a supercell of 48 atoms whose images lie 11.8 Å apart. There, at one mean-value k-point, away from Γ, VASP relaxed twelve defect structures with PBEsol, and then, with r²SCAN+rVV10, the best at each charge that the defect held. A relaxation stops, often at its first step in the second functional, once it is predicted to gain under 4 meV more in the first or 8 meV in the second, and that gain is counted. One that runs out of steps may have up to 50 meV left. The size correction (after Kumagai and Oba) uses a static permittivity of 13.4 to 15.1 by axis, from our DFT code's perturbation theory with r²SCAN. That functional gives this crystal next to no gap, so the permittivity is a rough one, from a coarse k-mesh that avoids the points of high symmetry.", "F₂ is taken as no richer than at 1000 K and 1 bar, and all else is at 0 K.", "Only the nearest neighbours are listed, so longer bonds may be left out."], "caution": "Some of these results are doubtful; see the notes after them.", "structure": {"cell": {"a": 4.474, "c": 21.856}, "sites": [["Hg", "3a", 0, 0, 0], ["Cd", "3a", 0, 0, 0.4892], ["Te", "3a", 0, 0, 0.6189], ["Se", "3a", 0, 0, 0.122]], "relaxed_in": "r²SCAN+rVV10", "starting_structure": "a calculated one from the Alexandria database"}, "values": {"host_band_gap_eV": 0.4, "stable_charges": [1, -1], "transition_levels": [{"charges": "+1/-1", "above_valence_band_eV": 0.28, "below_conduction_band_eV": 0.12}], "formation_energy_with_fermi_level_at_valence_band_top_eV": {"+1": 0.94, "-1": 1.5}, "formation_energy_with_fermi_level_in_mid_gap_eV": 1.14, "growth_for_these_energies": {"favours_the_defect": "most", "chemical_potentials_from_elements_at_0_K_eV": {"F": -3.44, "Se": -0.74}, "in_equilibrium_with": ["the phases into which the crystal would decompose, in its place", "elemental Hg", "solid CdSe from the Materials Project", "solid HgTe from the Materials Project", "solid CdF₂ from the Materials Project", "solid CdTe from the Materials Project"]}}, "ground_state": {"method": "r²SCAN+rVV10", "program": "our DFT code", "energy_above_hull_meV_per_atom": 41, "magnetic_order": "none"}, "notes_on_the_results": {"notes": ["Aligned by the mean electrostatic potential, HSE06's valence-band top lies 0.19 eV below r²SCAN+rVV10's, and its conduction-band bottom 0.21 eV above r²SCAN+rVV10's, whose gap is 0.00 eV with the supercell's settings. Since its bands meet or nearly do, r²SCAN+rVV10's edges needn't be the same states as HSE06's, so whatever rests on them is rough. Spin–orbit coupling is left out, and may narrow that gap by up to a few tenths of an eV. Unless it is said below, a deep level stays put while those edges move, so its depth changes by that edge's shift.", "The level (+1/−1) takes more than one electron at once (negative U), and there the charge 0 lies 0.12 eV higher by a hydrogen-like estimate.", "At a charge of +1, it has 2 Cd at 2.22 Å, where Se had 1 Hg at 2.67 Å and 3 Cd at 2.69 Å (of which 1 Hg is now 3.73 Å away and 1 Cd is now 4.17 Å away), and lies 0.8 Å off the site, and one Cd atom has moved 0.7 Å away from the defect's site. At a charge of −1, it has 2 Cd at 2.23 Å and 1 Hg at 2.74 Å, where Se had 1 Hg at 2.67 Å and 3 Cd at 2.69 Å (of which 1 Cd is now 4.06 Å away), and lies 1.3 Å off the site, and one Hg atom has moved 1.7 Å towards the defect's site.", "These energies put the crystal 41 meV per atom above its competing phases of other formulas, so it is taken as level with them, which narrows the chemical potentials' range or fixes them.", "The remaining notes are on the crystal's structure and ground state.", "The ground state's bands, in r²SCAN+rVV10, touch or overlap only slightly, and that functional can close a real gap."]}, "run_times": {"this_property": ["Our DFT code, r²SCAN single point, 2 runs (4 atoms): 7 s (108 k-points) and 29 s (1,728 k-points) on 4 vCPUs (AMD EPYC).", "Our DFT code, r²SCAN single point with band energies, 2 runs (4 atoms, 392 k-points): 11 s (bands at 3 k-points) and 26 s (bands at 180 k-points) on 4 vCPUs (AMD EPYC).", "Our DFT code, r²SCAN single point with band energies (4 atoms, 392 k-points, bands at 663 k-points): 16 s on 16 vCPUs (AMD EPYC).", "Our DFT code, HSE06 single point (4 atoms, 108 k-points): 21 s on 16 vCPUs (AMD EPYC).", "Our DFT code, HSE06 single point with band energies (4 atoms, 108 k-points, bands at 3 k-points): 17 s on 16 vCPUs (Intel Xeon 6975P-C).", "Our DFT code, r²SCAN single point with band energies (4 atoms, 196 k-points, bands at 4 k-points): 5 s on 4 vCPUs (Intel Xeon 6975P-C).", "Our DFT code, r²SCAN DFPT permittivity and Born charges with their ground state (4 atoms, 64 k-points): 6.3 min on 4 vCPUs (Intel Xeon Platinum 8124M).", "Our DFT code, r²SCAN DFPT Γ-point phonons with their ground state (4 atoms, 64 k-points): 31 s on one H100 GPU.", "pydefect, finite-size charge corrections, 11 runs: 2 to 3 s each on 4 vCPUs (AMD EPYC), summing to 27 s.", "Its runs, timed or not, include those on the perfect crystal, and any on an element, but not those behind its hull of competing phases."]}}